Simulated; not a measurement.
{"formula": "MgAu2", "space_group": "I4/mmm", "property": "band gap", "method": {"name": "HSE06, without phonons or spin–orbit coupling", "program": "dft", "known_error": "In our tests HSE06 closed several narrow gaps, of up to 0.3 eV, and an optical one of 0.75 eV. A zero can also be false where the real crystal has a lower symmetry."}, "values": {"band_gap_eV": 0.0, "band_gap_with_spin_orbit_eV": null}, "structure": {"cell": {"a": 3.448, "c": 8.871}, "sites": [["Mg", "2a", 0, 0, 0], ["Au", "4e", 0, 0, 0.3393]], "relaxed_in": "r²SCAN", "starting_structure": "a calculated one from the Alexandria database"}, "ground_state": {"method": "r²SCAN", "program": "dft", "energy_above_hull_meV_per_atom": 8, "band_gap_eV": 0.0, "band_gap_with_spin_orbit_eV": 0.0, "magnetic_order": "none"}, "notes_on_the_results": {"notes": ["HSE06 with spin–orbit coupling wasn't run, since so plain a metal would have no gap with it either."]}, "run_times": {"this_property": ["HSE06 single point with band energies (3 atoms, 256 k-points, bands at 4 k-points): 10 s on 16 vCPUs (Intel Xeon)."]}}